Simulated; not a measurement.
{"formula": "ScBi", "space_group": "Fm-3m", "property": "surface energy and work function", "of": {"face": "(1 1 1)", "termination": "half a plane of Sc, with Bi at 1.73 Å beneath it as cut"}, "method": {"name": "r²SCAN+rVV10 on a slab", "program": "dft", "known_error": "In our r²SCAN tests, work functions were 0.2 eV too low on average and up to 0.7 (37 faces of 16 crystals), and five elements' mean surface energies within 21% of measurement; compounds' are untested."}, "notes": ["The surface stress is rough: in our test on one face of a metal, it went from 0.8 to 1.9 N/m with the mesh and the thickness.", "The cut leaves half of one plane on each side, and a face that ends in a whole plane can have very different values.", "The cut breaks 19.4 Sc–Bi (2.99 Å) bonds per nm², for the two new faces together.", "The slab is bare and stoichiometric. A learned potential (PET-OMat) chose its cut and starting positions, from which r²SCAN+rVV10 relaxed it. A reconstruction may have been missed, and no other thickness was tried.", "The values leave out spin–orbit coupling.", "The remaining notes are on the crystal's structure and ground state.", "A real form can lie above another if it is made at high pressure or temperature. DFT can also misrank two forms, as r²SCAN puts rutile above anatase, and hcp Co above bcc."], "values": {"surface_energy_J_per_m2": 1.38, "work_function_eV": 2.83, "tensile_surface_stress_averaged_over_directions_N_per_m": -0.9, "outer_atoms_move_out_from_slab_middle_A": {"Sc": -0.7}}, "structure": {"cell": {"a": 5.983}, "sites": [["Sc", "4a", 0, 0, 0], ["Bi", "4b", 0.5, 0.5, 0.5]], "relaxed_in": "r²SCAN+rVV10", "starting_structure": "a calculated one from the Materials Project", "slab": {"atoms": 20, "thickness_A": 17.3, "surface_cell": {"a": 4.23, "b": 7.33, "gamma": 90.0}}}, "ground_state": {"method": "r²SCAN+rVV10", "program": "dft", "energy_above_hull_meV_per_atom": 6, "magnetic_order": "none"}, "notes_on_the_results": {"notes": ["The remaining notes are on the crystal's structure and ground state.", "The crystal lies 6 meV per atom above another structure of this formula, one from our own calculations in space group P6_3/mmc.", "Spin–orbit coupling takes the ground state's density of states at the Fermi level from 0.16 to 0.19 per eV per atom."]}, "run_times": {"this_property": ["The learned potential PET-OMat, first guess at the structure, which DFT may not use (2 atoms): 10 s on 4 vCPUs (AMD EPYC).", "The learned potential PET-OMat, screening and relaxations of candidate slabs, 3 runs (at most 112 atoms): from 19 s to 29 s (both of those: 1 face) on 16 vCPUs, summing to 72 s.", "r²SCAN+rVV10 relaxation in a fixed cell (10 atoms, 81 k-points, cell with vacuum, 4 steps): 12 s on 4 vCPUs (AMD EPYC 9R45).", "r²SCAN+rVV10 relaxation in a fixed cell, 3 runs (cell with vacuum): from 18 s (14 atoms, 63 k-points, 4 steps) to 40 s (28 atoms, 35 k-points, 5 steps) on 16 vCPUs (AMD EPYC), summing to 94 s.", "r²SCAN+rVV10 single point, 5 runs: from 14 s (2 atoms, 3,718 k-points) to 50 s (4 atoms, 2,170 k-points) on 4 vCPUs, summing to 2.7 min.", "r²SCAN+rVV10 single point, 3 runs (cell with vacuum): from 21 s (14 atoms, 130 k-points) to 65 s (20 atoms, 104 k-points) on 16 vCPUs (AMD EPYC), summing to 2.2 min.", "Together these used 91 vCPU-minutes.", "These runs were for 4 cuts of its faces together."]}}